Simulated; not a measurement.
{"formula": "MgCo5Ga4", "space_group": "P4/mmm", "property": "Bader charges", "method": {"name": "r²SCAN, with Bader's analysis of the density", "program": "our DFT code", "known_error": "In our tests on over 100 crystals, our DFT code's and VASP's mean charges of an element differed by 0.01 e in the median, and by about 0.3 e at most, in perchlorates, where our DFT code's match a calculation with all the electrons."}, "notes": ["Sites are numbered by element in the order of the structure's list, and are given only where an element's atoms differ by 0.05 e or more.", "A Bader charge is not an oxidation state: in a salt it's usually smaller, and in an alloy it also counts how the atoms share the space.", "Our own script averages the atoms' charges, and gives any maximum of the density on a bond between two like atoms of a non-metal or metalloid to those atoms.", "Electrons between the atoms, as in an electride, count as an atom's unless the density has a maximum there.", "The remaining notes are on the crystal's structure and ground state.", "r²SCAN puts the magnetic metals Cr, Fe and Co too low in energy beside many of their compounds, so one that has been made can seem unstable, most of all where that element is among its competing phases.", "r²SCAN can give a metal moments that are too large, or that the real one lacks, and can choose the wrong order."], "caution": "The crystal's structure or ground state is in some doubt; see the notes after the results.", "structure": {"cell": {"a": 2.91, "c": 14.324}, "sites": [["Mg", "1a", 0, 0, 0], ["Co", "1d", 0.5, 0.5, 0.5], ["Co", "2h", 0.5, 0.5, 0.1145], ["Co", "2h", 0.5, 0.5, 0.3058], ["Ga", "2g", 0, 0, 0.2043], ["Ga", "2g", 0, 0, 0.4018]], "relaxed_in": "r²SCAN", "starting_structure": "a calculated one from the Alexandria database"}, "values": {"mean_charges_e": {"Mg": 1.57, "Co": -0.53, "Ga": 0.27}, "charges_of_unlike_sites_e": {"Co1": -0.31, "Co2": -0.87, "Co3": -0.3, "Ga1": 0.23, "Ga2": 0.31}, "mean_basin_volumes_Å3": {"Mg": 5.2, "Co": 13.8, "Ga": 11.8}}, "ground_state": {"method": "r²SCAN", "program": "our DFT code", "energy_above_hull_meV_per_atom": 60, "magnetic_order": "antiferromagnetic"}, "notes_on_the_results": {"notes": ["The remaining notes are on the crystal's structure and ground state.", "In its magnetic order, a distortion strains the crystal by up to 2.0%, which is averaged out in the structure that is given."]}, "run_times": {"this_property": ["Our DFT code, r²SCAN single point with Bader charges (20 atoms, 392 k-points, spin-polarised): 2.5 min on 16 vCPUs (AMD EPYC)."]}}